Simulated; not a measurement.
{"formula": "TiO2", "space_group": "I4_1/amd", "property": "the optical frequencies, with the atoms that move in each", "method": {"name": "lattice dynamics at Γ, starting from the crystal as relaxed in rev-vdW-DF2", "program": "VASP 6.6.1", "run_in": "rev-vdW-DF2", "as_run": ["VASP calculated the vibrations at Γ from displacements in rev-vdW-DF2, for the relaxed crystal."], "in_general": "The harmonic frequencies at the zone centre of the primitive cell are calculated in the ground state's own method and magnetic order, for a metal or an insulator. They leave out the longitudinal shift, anharmonicity and the rest of the zone, so they can't show that a crystal is stable. Against 15 or more crystals' measurements, r²SCAN's and HSE06's highest frequency was typically 2 or 3% off, more if soft. Our DFT code gives the force constants, or VASP the forces on displaced atoms, from which our own scripts take them. The scripts impose the crystal's symmetry and the acoustic sum rule, and find the modes."}, "notes": ["VASP calculated the vibrations at Γ from displacements in rev-vdW-DF2, for the relaxed crystal."], "structure": {"origin_choice": 2, "cell": {"a": 3.793, "c": 9.571}, "sites": [["Ti", "4a", 0, 0.75, 0.125], ["O", "8e", 0, 0.25, 0.0831]], "relaxed_in": "rev-vdW-DF2", "starting_structure": "a measured one from the Crystallography Open Database"}, "values": {"lowest_optical_vibration_at_Γ_in_cm⁻¹": 126, "highest_vibration_at_Γ_without_the_longitudinal_shift_in_cm⁻¹": 611}, "notes_on_the_results": {"notes": ["Optical vibrations at Γ in cm⁻¹, each with the element that has the largest share of its kinetic energy: 126 (×2, 99% Ti), 175 (×2, 99% O), 220 (×2, 62% O), 318 (60% O), 370 (99% Ti), 415 (×2, 98% O), 488 (99% O), 505 (100% O), 529 (100% O), 611 (×2, 100% O). In a polar crystal these are the transverse frequencies.", "Each element's frequency in cm⁻¹, if one of its atoms moved in every primitive cell, all in step, with the other atoms held, as a root mean square over sites and directions: Ti 206 and O 412. That leaves out the forces between an atom and its own copies, the nearest 3.8 Å away, so an atom that moved alone could be far faster. The root mean square of all the frequencies at Γ, with the three acoustic ones as zero, is 357 cm⁻¹."]}, "run_times": {"this_calculation": ["VASP, rev-vdW-DF2 forces in one displaced cell for Γ phonons, 5 runs (6 atoms, 200 k-points): 45 to 93 s each on 16 vCPUs, summing to 5.3 min."]}}